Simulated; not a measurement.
{"material": "amorphous Si₈₉B₁₁ oxynitride with 87% N", "family": "silicate glasses and oxynitrides", "design": {"base": "Si", "second": "B", "second_percent": 11, "third": null, "third_percent": 0, "fourth": null, "fourth_percent": 0, "nitrogen": 87}, "nominal_atomic_percent": {"B": 4.67, "N": 50.06, "O": 7.48, "Si": 37.79}, "method": "One cell of this glass, which learned potentials quenched from the melt and DFT then relaxed. One cell's values scatter about the glass's. Springs kept the hot anions from pairing. So fast a quench leaves more disorder than a real glass has, and the composition may really crystallise or unmix. VASP then calculated the cells in r²SCAN+rVV10 at one k-point, without spin. A cell counts as relaxed if no force is over 0.15 eV/Å. A learned potential proposes how the ions follow a strain or a field, and directions in which it slides are pinned. That can leave one cell's modulus a fifth too high. The moduli are Voigt's averages, an upper bound. Neighbours are counted within 1.32 times the cation's usual distance to its three nearest anions, and their means are over the cations. The mean bond length averages each kind of bond's median. The formation energy is from the elements' crystals and molecules, whose runs had their own cutoff and k-meshes, with no correction. The electrons' responses are plain r²SCAN's. The spectrum is of independent electrons on a finer mesh, with the empty bands raised by HSE06's shift. Tauc's line is fitted where α is 30,000 to 200,000 per cm, and no gap is given where it ends well below the cells' lowest transitions. The index is at 633 nm, from ε∞ in a finite field, with that spectrum's dispersion.", "check_against_measurements": {"summary": "Against measurements on dense films and bulk glasses of oxides and oxynitrides, this method's mean error, and its root-mean-square error in a change, were: density 1% low and 5% (45 cases); Young's modulus 18% low and 21% (29 cases); index 1% high and 3% (34 cases); dielectric constant κ 3% low and 37% (76 cases); Tauc gap 13% low and 23% (31 cases, and 1 with no value). Over amorphous materials of all sorts, they were 1% high and 2% for 50 bond lengths, and 1% high and 13% for 53 coordination numbers. No formation energy or thermal conductivity was compared.", "properties": {"density": {"bar": "met", "least_change_taken_as_resolved": "12%"}, "Young's modulus": {"bar": "missed, with an error in a change of 21% (23% among films), against a bar of 11% and 64% for predicting no change", "least_change_taken_as_resolved": "26%"}, "refractive index": {"bar": "missed, with an error in a change of 4.1% among films, against a bar of 3.5% and 19% for predicting no change", "least_change_taken_as_resolved": "7%"}, "dielectric constant κ": {"bar": "missed, with an error in a change of 37% (45% among films), against a bar of 15% and 90% for predicting no change", "least_change_taken_as_resolved": "57%"}, "Tauc gap": {"bar": "missed, with an error in a change of 23%, against a bar of 9% and 39% for predicting no change", "least_change_taken_as_resolved": "26%"}, "mean bond length": {"bar": "missed, with an error in a change of 2.7% among films, against a bar of 2% and 22% for predicting no change", "least_change_taken_as_resolved": "4%"}, "mean coordination number": {"bar": "missed, with an error in a change of 13% (15% among films), against a bar of 10% and 69% for predicting no change", "least_change_taken_as_resolved": "17%"}}}, "atoms_in_the_cell": {"B": 5, "N": 51, "O": 7, "Si": 38}, "density_g_per_cm3": 2.817, "youngs_modulus_gpa": 194.788, "mean_coordination": 3.86, "mean_bond_length_angstrom": 1.707, "formation_energy_ev_per_atom": -1.175, "static_dielectric_constant": 7.439, "refractive_index": 1.95, "tauc_gap_ev": 4.325, "bulk_modulus_gpa": 131.856, "shear_modulus_gpa": 77.68, "electronic_dielectric_constant": 3.698, "hse06_gap_between_levels_at_gamma_ev": 4.144, "failures": [], "structure_from_the_learned_potential": {"cubic_cell_side_angstrom": 10.487, "positions_angstrom": {"B": [[1.337, 5.987, 4.421], [8.503, 5.853, 8.824], [6.919, 5.277, 5.234], [8.994, 9.408, 9.823], [9.643, 4.592, 4.479]], "N": [[7.779, 6.386, 9.757], [8.363, 5.01, 5.062], [6.692, 1.159, 0.139], [7.216, 0.575, 7.663], [8.755, 7.339, 3.111], [3.066, 1.033, 1.773], [10.444, 8.8, 9.923], [4.159, 1.073, 9.896], [0.752, 1.825, 5.644], [4.252, 10.324, 7.168], [7.319, 8.922, 5.212], [5.201, 2.483, 2.187], [7.713, 3.052, 8.865], [6.433, 6.414, 4.485], [2.43, 3.007, 3.475], [1.934, 7.241, 4.868], [9.139, 5.149, 7.798], [8.873, 8.858, 8.243], [6.106, 8.48, 8.487], [3.262, 5.227, 7.033], [1.44, 5.175, 8.703], [10.315, 9.174, 4.639], [8.678, 2.715, 6.33], [5.701, 5.459, 8.481], [1.075, 7.831, 7.323], [7.541, 10.06, 2.607], [2.68, 9.046, 0.311], [2.402, 6.156, 0.546], [5.668, 3.694, 0.099], [4.973, 7.335, 6.477], [1.221, 3.5, 1.15], [5.151, 9.707, 1.274], [9.008, 0.502, 9.709], [3.345, 7.587, 8.537], [9.436, 7.397, 5.971], [0.979, 0.755, 0.236], [3.719, 7.472, 2.633], [6.14, 0.878, 5.155], [0.03, 2.539, 8.406], [6.559, 7.582, 2.135], [2.679, 2.282, 7.585], [4.924, 7.195, 0.133], [4.605, 9.029, 4.62], [0.262, 5.303, 5.195], [3.528, 1.172, 4.582], [0.743, 0.112, 8.011], [7.962, 9.055, 0.38], [1.648, 5.5, 3.114], [8.589, 0.867, 4.828], [10.019, 3.465, 3.677], [0.761, 1.086, 3.11]], "O": [[2.218, 9.538, 3.717], [6.946, 4.868, 2.338], [4.271, 4.968, 2.204], [3.095, 3.743, 9.701], [0.336, 9.143, 1.946], [6.02, 4.705, 6.082], [5.188, 2.689, 8.106]], "Si": [[7.399, 9.339, 7.709], [2.181, 6.507, 7.811], [6.807, 10.229, 1.028], [4.083, 1.401, 8.204], [1.102, 3.893, 2.845], [1.017, 9.501, 0.498], [1.881, 4.644, 10.363], [0.028, 1.06, 9.341], [9.684, 2.159, 4.923], [8.025, 8.469, 1.979], [5.841, 7.898, 5.121], [5.059, 8.019, 1.625], [3.141, 8.27, 4.019], [4.588, 0.136, 5.42], [1.104, 1.628, 7.287], [5.587, 4.144, 1.749], [9.075, 3.362, 7.872], [8.853, 8.199, 4.633], [0.584, 7.989, 5.693], [7.241, 6.348, 2.997], [1.874, 1.678, 4.395], [3.268, 7.476, 10.233], [0.123, 8.972, 8.238], [6.19, 6.897, 9.423], [2.659, 3.979, 8.111], [3.795, 1.98, 3.016], [7.539, 1.401, 6.157], [4.935, 5.666, 6.964], [4.54, 8.57, 7.682], [0.681, 9.878, 3.34], [7.651, 1.346, 9.226], [9.43, 5.776, 6.223], [5.272, 2.061, 0.431], [1.497, 1.701, 1.521], [3.005, 5.995, 2.16], [3.712, 10.408, 0.624], [7.298, 10.468, 4.219], [6.114, 3.836, 8.958]]}}, "structure_relaxed_by_dft": {"cubic_cell_side_angstrom": 10.471, "positions_angstrom": {"B": [[1.345, 5.967, 4.442], [8.493, 5.857, 8.833], [6.898, 5.248, 5.217], [8.983, 9.394, 9.815], [9.629, 4.581, 4.481]], "N": [[7.765, 6.376, 9.775], [8.352, 4.99, 5.054], [6.674, 1.165, 0.12], [7.201, 0.574, 7.646], [8.748, 7.326, 3.087], [3.064, 1.043, 1.768], [10.429, 8.777, 9.907], [4.151, 1.07, 9.879], [0.752, 1.817, 5.638], [4.247, 10.307, 7.156], [7.299, 8.909, 5.133], [5.204, 2.484, 2.186], [7.702, 3.054, 8.848], [6.437, 6.399, 4.481], [2.433, 3.008, 3.465], [1.946, 7.228, 4.879], [9.118, 5.147, 7.801], [8.861, 8.841, 8.208], [6.086, 8.461, 8.48], [3.253, 5.213, 7.012], [1.44, 5.152, 8.69], [10.292, 9.153, 4.626], [8.679, 2.706, 6.325], [5.698, 5.454, 8.453], [1.053, 7.801, 7.312], [7.523, 10.053, 2.586], [2.68, 9.027, 0.309], [2.395, 6.142, 0.546], [5.671, 3.701, 0.1], [4.965, 7.323, 6.457], [1.216, 3.492, 1.142], [5.144, 9.703, 1.27], [8.995, 0.506, 9.688], [3.334, 7.566, 8.516], [9.394, 7.388, 5.962], [0.973, 0.741, 0.243], [3.702, 7.474, 2.634], [6.132, 0.883, 5.149], [0.037, 2.534, 8.39], [6.538, 7.566, 2.141], [2.682, 2.271, 7.573], [4.914, 7.182, 0.135], [4.598, 9.024, 4.614], [0.273, 5.29, 5.217], [3.537, 1.197, 4.587], [0.757, 0.108, 8.001], [7.953, 9.049, 0.373], [1.642, 5.497, 3.12], [8.571, 0.873, 4.802], [10.015, 3.465, 3.677], [0.758, 1.093, 3.11]], "O": [[2.21, 9.542, 3.76], [6.946, 4.848, 2.35], [4.265, 4.964, 2.206], [3.101, 3.73, 9.694], [0.358, 9.124, 1.954], [5.981, 4.674, 6.053], [5.179, 2.692, 8.104]], "Si": [[7.376, 9.33, 7.738], [2.172, 6.485, 7.785], [6.796, 10.232, 1.017], [4.08, 1.395, 8.191], [1.1, 3.896, 2.838], [1.02, 9.473, 0.498], [1.874, 4.633, 10.347], [0.032, 1.057, 9.331], [9.672, 2.153, 4.901], [8.004, 8.451, 1.964], [5.836, 7.886, 5.096], [5.045, 8.016, 1.625], [3.131, 8.263, 4.03], [4.583, 0.142, 5.415], [1.108, 1.621, 7.277], [5.584, 4.138, 1.747], [9.065, 3.363, 7.866], [8.831, 8.183, 4.615], [0.568, 7.959, 5.681], [7.239, 6.335, 2.993], [1.879, 1.685, 4.395], [3.262, 7.454, 10.213], [0.121, 8.953, 8.223], [6.177, 6.879, 9.413], [2.663, 3.964, 8.096], [3.799, 1.983, 3.015], [7.53, 1.4, 6.142], [4.924, 5.653, 6.936], [4.523, 8.547, 7.665], [0.678, 9.872, 3.348], [7.638, 1.352, 9.202], [9.408, 5.769, 6.219], [5.257, 2.07, 0.425], [1.486, 1.698, 1.52], [2.996, 5.992, 2.162], [3.701, 10.394, 0.622], [7.279, 10.457, 4.198], [6.111, 3.841, 8.939]]}}, "run_times": ["melt and quench on the learned potential PET-MAD-S 1.6 (with VASP's single points, to correct its pressure), 6 runs (97 to 101 atoms): 4,628 to 10,215 s each on 4 vCPUs (AMD EPYC, Intel Xeon).", "r²SCAN+rVV10 relaxation in VASP, 6 runs (97 to 101 atoms): 220 to 420 s each on 16 vCPUs (AMD EPYC, Intel Xeon).", "r²SCAN response to a field in VASP, 4 runs (97 to 101 atoms): 523 to 797 s each on 16 vCPUs (AMD EPYC, Intel Xeon).", "r²SCAN+rVV10 force constants in VASP, 4 runs (97 to 101 atoms): 372 to 592 s each on 16 vCPUs (AMD EPYC, Intel Xeon).", "r²SCAN+rVV10 elastic constants in VASP, 6 runs (97 to 101 atoms): 273 to 778 s each on 16 vCPUs (AMD EPYC, Intel Xeon).", "HSE06 levels in VASP, 4 runs (97 to 101 atoms): 113 to 167 s each on 16 vCPUs (AMD EPYC, Intel Xeon).", "r²SCAN optical spectrum in VASP, 4 runs (97 to 101 atoms): 277 to 470 s each on 16 vCPUs (AMD EPYC, Intel Xeon)."]}